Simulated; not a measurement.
{"formula": "MoO2F2", "space_group": "Cmcm", "property": "band gap", "method": {"name": "HSE06, without phonons or spin–orbit coupling, but for the values that name the coupling", "program": "dft"}, "notes": ["HSE06's band edges were sought on its k-mesh, at points where the ground state's bands lie at or near their edges, and where its own levels pointed to a narrower gap. So a place that symmetry doesn't fix is usually taken from those bands, and is only rough.", "Coordinates of k are in the reciprocal axes of the conventional cell."], "values": {"band_gap_eV": 4.36, "gap_type": "indirect", "valence_top_at": "zone-boundary point k = (0, 1, 0)", "conduction_bottom_at": "near k = (0.23, 0, 0.39)", "least_direct_gap_eV": 5.49, "least_direct_gap_at": "zone-boundary point k = (0.5, 0.5, 0)", "band_gap_with_spin_orbit_eV": 4.3}, "structure": {"cell": {"a": 5.517, "b": 5.593, "c": 8.182}, "sites": [["Mo", "4c", 0, 0.1663, 0.25], ["O", "8g", 0.2439, 0.9768, 0.25], ["F", "8f", 0, 0.2543, 0.0318]], "relaxed_in": "r²SCAN+rVV10", "starting_structure": "a calculated one from the Alexandria database"}, "ground_state": {"method": "r²SCAN+rVV10", "program": "dft", "energy_above_hull_meV_per_atom": 0, "band_gap_eV": 3.35, "magnetic_order": "none"}, "notes_on_the_results": {"notes": ["The gap with spin–orbit coupling is HSE06's, less the 0.06 eV that the coupling takes from the gap in r²SCAN on this structure."], "on_the_method": {"known_error": "In our tests on 35 oxides of early transition metals to which it gave over 4 eV, HSE06's gap was always wider than the measured one, mostly an edge of absorption, by 1.0 eV on average."}}, "run_times": {"this_property": ["HSE06 single point with band energies (10 atoms, 75 k-points, bands at 8 k-points): 15 s on 16 vCPUs (Intel Xeon).", "r²SCAN single point, 2 runs (10 atoms): 5 s (64 k-points) and 9 s (300 k-points) on 4 vCPUs (AMD EPYC).", "r²SCAN single point with band energies, 3 runs (10 atoms, 64 k-points): from 5 s (bands at 10 k-points) to 9 s (bands at 103 k-points) on 4 vCPUs (AMD EPYC), summing to 21 s.", "r²SCAN+SOC single point with band energies (10 atoms, 64 k-points, with a search for the band edges over many further k-points): 6 s on 16 vCPUs (AMD EPYC).", "Together these used 7.9 vCPU-minutes.", "Of these, the runs added for a study of the band edges with spin–orbit coupling (methods run: r²SCAN, r²SCAN+SOC) used 3.9 vCPU-minutes.", "A calculation may also rest on runs that weren't added for it."]}}